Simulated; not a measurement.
{"material": "amorphous Si₉₃H₇ at 2.303 g/cm³", "nominal_atomic_percent": {"H": 7.0, "Si": 93.0}, "how_its_cells_were_made": "Learned potentials (NEPs) cooled 6 melts of about 105 atoms (starting temperature 2000 to 2300 K) at 4.8 to 320 K/ps, at the stated density. Of several coolings of each, the amorphous one of lowest energy was annealed by the learned potential PET-MAD. The amorphous ones were 5 from NEP89 and 1 from the NEP fitted to PBEsol. VASP, in r²SCAN+rVV10 without spin, then relaxed each glass's atoms at 0 K. Springs hindered gas molecules from forming while it was hot. The density is an input. So fast a quench leaves far more dangling bonds than a real film has, and the composition may really crystallise or unmix.", "cell": "Number 5 of 6. One cell's values scatter about the glass's.", "atoms_in_the_cell": {"H": 8, "Si": 100}, "structure": {"method": "A learned potential's quench, last relaxed in r²SCAN+rVV10 by our DFT code.", "cubic_cell_side_angstrom": 12.664, "positions_angstrom": {"H": [[6.03, 12.3, 7.52], [8.45, 1.87, 11.31], [8.85, 10.53, 6.27], [5.87, 11.06, 5.31], [5.57, 0.75, 0.9], [5.57, 1.74, 4.37], [4.92, 12.38, 3.16], [4.5, 2.8, 2.22]], "Si": [[11.16, 6.07, 4.4], [7.03, 6.67, 8.99], [9.44, 4.59, 4.4], [10.6, 2.15, 11.74], [11.44, 10.07, 4.88], [0.69, 8.04, 1.96], [4.31, 11.14, 2.58], [9.94, 0.36, 8.28], [8.59, 11.85, 9.78], [7.42, 0.83, 10.98], [2.62, 5.1, 1.0], [8.61, 2.79, 1.9], [3.91, 6.11, 7.23], [0.85, 7.63, 5.78], [4.02, 1.84, 10.29], [3.64, 4.17, 10.4], [0.24, 10.0, 3.06], [11.11, 5.55, 0.32], [7.55, 5.13, 12.17], [1.78, 2.07, 5.49], [12.22, 2.5, 6.16], [6.73, 4.17, 6.36], [7.73, 9.33, 11.33], [11.88, 11.53, 1.57], [6.29, 10.42, 0.08], [5.47, 9.73, 5.88], [1.22, 0.68, 11.57], [0.73, 8.94, 12.38], [4.31, 6.53, 0.16], [9.68, 10.7, 11.7], [11.94, 9.7, 9.13], [7.13, 8.1, 5.66], [0.16, 4.57, 5.2], [0.61, 4.73, 12.48], [10.63, 8.03, 7.9], [1.64, 5.43, 10.54], [6.19, 2.18, 9.46], [1.01, 11.29, 0.08], [11.33, 9.09, 11.31], [1.49, 12.56, 4.79], [3.09, 0.53, 8.62], [10.92, 5.99, 9.03], [9.0, 3.55, 6.4], [6.03, 9.54, 2.27], [3.49, 10.96, 9.36], [10.95, 1.26, 4.54], [8.87, 0.24, 4.35], [6.77, 0.01, 0.42], [11.25, 7.94, 5.69], [4.28, 10.38, 11.53], [2.18, 7.41, 3.79], [10.59, 3.04, 3.1], [10.45, 6.9, 11.15], [3.06, 5.28, 3.26], [6.52, 1.05, 7.41], [4.35, 4.07, 8.22], [9.61, 10.43, 1.49], [8.09, 7.04, 11.02], [9.37, 4.22, 8.62], [1.55, 5.7, 6.79], [7.54, 4.61, 3.03], [9.2, 10.7, 4.81], [3.26, 11.62, 0.57], [4.85, 7.58, 8.91], [12.6, 0.45, 3.15], [10.45, 2.33, 9.43], [7.7, 6.39, 1.48], [5.17, 9.81, 8.2], [1.63, 9.39, 9.03], [1.6, 3.55, 3.7], [5.28, 4.53, 12.12], [5.75, 6.19, 5.7], [4.1, 8.06, 11.11], [10.25, 0.1, 0.24], [3.52, 2.21, 6.99], [1.88, 7.78, 10.69], [0.38, 4.99, 8.68], [6.97, 4.3, 8.71], [3.41, 1.13, 12.37], [9.31, 8.08, 1.97], [1.77, 9.5, 6.76], [5.57, 7.29, 1.93], [8.28, 8.24, 7.74], [0.25, 11.25, 6.28], [0.09, 2.46, 12.54], [0.06, 2.57, 2.2], [3.35, 9.08, 5.12], [5.37, 5.57, 3.52], [9.43, 3.89, 0.05], [3.97, 3.12, 0.85], [8.53, 0.41, 1.9], [11.98, 11.9, 8.31], [5.47, 2.27, 5.76], [2.41, 10.73, 3.8], [7.97, 9.07, 3.65], [0.88, 0.76, 9.25], [7.34, 9.97, 9.09], [12.51, 2.7, 8.48], [8.64, 1.21, 6.5], [11.33, 6.88, 2.23]]}}, "density": {"method": "It's an input.", "g_per_cm3": 2.3}, "pressure": {"method": "The static pressure at that density, in r²SCAN+rVV10 by our DFT code.", "known_error": "It was within 1.5 GPa of VASP's in 19 films. It depends on the quench, and isn't a prediction of a deposited film's stress.", "gpa": 2.1}, "thermal_conductivity": {"method": "Calculated by the harmonic theory of Allen and Feldman, in r²SCAN+rVV10 without spin, by our plane-wave PAW DFT code. That relaxed the cell's atoms again at its volume, to 0.003 eV/Å, and found its force constants by perturbation theory, at 500 eV and the k-point (¼, ¼, ¼). They were interpolated to 4×4×4 wavevectors. The long-ranged forces of the Born charges are left out in this cell, where the filled and empty levels at that k-point, which may be a defect's, lie within 0.5 eV, and the levels there are smeared by 0.05 eV. A mode's diffusivity sums its couplings to the others by the heat flux, and we gave that sum's delta function a Gaussian's standard deviation of 1.1 meV, which is four spacings of the lower half of the modes. The modes have Bose–Einstein statistics, and the structure is frozen at every temperature. Anharmonicity, the long free paths of sound waves, any electrons' heat and a film's interfaces are left out.", "known_error": "It failed its check, and can read far too low. For 17 films of silicon nitride, silicon and carbon at room temperature, it gave a median 0.7 of the measured value, and 0.4 to 1.0 for eight in ten. It told them apart no better than one constant does. Hydrogenated silicon came out at a third of the measured value, and a bulk diamond-like carbon at under a tenth. Three carbon films read 0.8 to 1.5 at room temperature, and 0.4 to 0.9 at 100 K.", "cautions": ["Some of these results are doubtful; see the notes after them."], "at_300_k_w_per_m_k": 0.715, "along_x_y_and_z_at_300_k_w_per_m_k": [0.689, 0.756, 0.699], "by_temperature_w_per_m_k": {"100 K": 0.43, "150 K": 0.562, "200 K": 0.64, "250 K": 0.686, "300 K": 0.715, "400 K": 0.747, "500 K": 0.764, "600 K": 0.773}, "notes_on_the_results": {"cautions": ["In this cell, halving or doubling the Gaussian changes the value at 300 K by 11%.", "In this cell, halving or doubling the Gaussian changes the value at 100 K by 17%."]}}, "run_times": ["r²SCAN+rVV10 relaxation, perturbation theory and Allen–Feldman sums in our DFT code (108 atoms): 1,579 s on 16 vCPUs (AMD EPYC)."]}